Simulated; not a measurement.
{"formula": "C11H16ClNO2", "space_group": "P-1", "property": "spin–orbit splittings at the band edges", "method": {"name": "r²SCAN with spin–orbit coupling", "program": "dft", "known_error": "In our tests on 11 semiconductors with no atom heavier than tellurium, r²SCAN's split-off energies were typically 5% under the measured ones (in Carrier and Wei, arXiv:cond-mat/0403409), while its gaps are usually too narrow, and its spin splittings have had only one test against measurement (Sakano et al., arXiv:1205.3005)."}, "notes": ["The bands, and so the gap, were made self-consistent with spin–orbit coupling, with no atom moved.", "The crystal has an inversion, which with time reversal keeps every level twofold, so no band's spins are split.", "Coordinates of k are in the reciprocal axes of the conventional cell.", "The remaining notes are on the crystal's structure and ground state.", "In a crystal of molecules, the gap in r²SCAN+rVV10 was typically 35 to 45% narrower than by G₀W₀ in our tests."], "caution": "The crystal's structure or ground state is in some doubt; see the notes after the results.", "structure": {"cell": {"a": 7.047, "b": 9.09, "c": 9.258, "alpha": 77.06, "beta": 82.02, "gamma": 72.28}, "sites": [["C", "2i", 0.0342, 0.2231, 0.0663], ["C", "2i", 0.0384, 0.1775, 0.233], ["C", "2i", 0.0357, 0.6839, 0.6876], ["C", "2i", 0.3143, 0.8308, 0.4966], ["C", "2i", 0.3146, 0.4666, 0.779], ["C", "2i", 0.3473, 0.5433, 0.297], ["C", "2i", 0.3856, 0.6782, 0.6001], ["C", "2i", 0.4123, 0.3992, 0.3911], ["C", "2i", 0.426, 0.7708, 0.1081], ["C", "2i", 0.475, 0.7558, 0.9449], ["C", "2i", 0.4857, 0.6142, 0.2105], ["H", "2i", 0.0344, 0.4079, 0.2584], ["H", "2i", -0.002, 0.7216, 0.572], ["H", "2i", 0.0435, 0.9108, 0.7282], ["H", "2i", 0.1314, 0.1369, 0.8896], ["H", "2i", 0.1927, 0.1158, 0.2593], ["H", "2i", 0.191, 0.8331, 0.4355], ["H", "2i", 0.1889, 0.6042, 0.2919], ["H", "2i", 0.1963, 0.4221, 0.8428], ["H", "2i", 0.2632, 0.9295, 0.5558], ["H", "2i", 0.2663, 0.8245, 0.1286], ["H", "2i", 0.3082, 0.3438, 0.4636], ["H", "2i", 0.3658, 0.3, 0.0773], ["H", "2i", 0.3938, 0.6821, 0.9178], ["H", "2i", 0.4393, 0.8499, 0.4184], ["H", "2i", 0.4337, 0.8714, 0.872], ["H", "2i", 0.504, 0.8484, 0.1334], ["O", "2i", 0.0549, 0.6475, -0.0005], ["O", "2i", 0.1391, 0.1054, 1.0007], ["N", "2i", 0.2536, 0.6083, 0.6887], ["Cl", "2i", 0.1527, 0.1762, 0.6732]], "relaxed_in": "r²SCAN+rVV10", "starting_structure": "a measured one from the Crystallography Open Database"}, "values": {"r²SCAN_gap_without_the_coupling_eV": 3.52, "r²SCAN_gap_with_the_coupling_eV": 3.51, "valence_top_at": "zone-boundary point k = (0, 0, 0.5)", "conduction_bottom_at": "near k = (0.25, 0.08, 0.5)", "valence_spin_splitting_meV": 0, "valence_spin_splitting_coefficient_α_eV_Å": 0, "conduction_spin_splitting_meV": 0, "conduction_spin_splitting_coefficient_α_eV_Å": 0}, "ground_state": {"method": "r²SCAN+rVV10", "program": "dft", "energy_above_hull_meV_per_atom": 136, "magnetic_order": "none"}, "notes_on_the_results": {"notes": ["Without the coupling, neither edge is a threefold level that lies clear of the other bands, so no split-off energy is given.", "The remaining notes are on the crystal's structure and ground state.", "Its volume ends 6% smaller and its cell's a ends 6% shorter than in the measured structure from which it began. The calculation leaves out thermal and zero-point expansion."]}, "run_times": {"this_property": ["r²SCAN single point, 2 runs (62 atoms): 12 s (18 k-points) and 41 s (80 k-points) on 16 vCPUs (Intel Xeon).", "r²SCAN single point with band energies, 2 runs (62 atoms, 18 k-points): 31 s (bands at 23 k-points) and 34 s (bands at 52 k-points) on 16 vCPUs (Intel Xeon).", "r²SCAN+SOC single point with band energies (62 atoms, 18 k-points, with a search for the band edges over many further k-points): 44 s on 16 vCPUs (Intel Xeon).", "Together these used 43 vCPU-minutes."]}}